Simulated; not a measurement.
{"formula": "Ba3Sr2In2", "space_group": "R-3m", "property": "electron–phonon coupling and superconductivity", "method": {"name": "An attempt at harmonic phonons and their coupling to the electrons by linear response in r²SCAN, without spin–orbit coupling", "program": "dft", "known_error": "In our tests, several metals that have been made had an imaginary phonon in PBEsol, and of the 48 that didn't, three had one in r²SCAN."}, "notes": ["The run wasn't on the structure given, but on the one to which it relaxes again in r²SCAN without moments."], "caution": "The crystal's structure or ground state is in some doubt; see the notes after the results.", "values": {"electron_phonon_coupling_lambda": null, "superconducting_temperature_K": null}, "structure": {"cell": {"a": 5.956, "c": 29.505}, "sites": [["Ba", "3a", 0, 0, 0], ["Ba", "6c", 0, 0, 0.1365], ["Sr", "6c", 0, 0, 0.3913], ["In", "6c", 0, 0, 0.2615]], "relaxed_in": "r²SCAN", "starting_structure": "a calculated one from the Alexandria database"}, "ground_state": {"method": "r²SCAN", "program": "dft", "energy_above_hull_meV_per_atom": 28, "magnetic_order": "ferromagnetic"}, "notes_on_the_results": {"notes": ["No value is given. The ground state has moments, which a run in PBEsol didn't keep, and this calculation is of the crystal without them.", "In r²SCAN it has an imaginary harmonic phonon, of 3.5i meV at q = (0, 0.5, 1) in the reciprocal axes of the cell that is given. The crystal may distort, or be held by its atoms' own motion, or the functional may be wrong. A mode this small can also come from too few k-points. In that phonon, Ba has 60% of the atoms' mean square displacement and Sr 38%. That displacement is 57% in the plane of a and b and 43% along c. Of the mean square motion between Ba and its nearest neighbours (In, Sr and Ba), 14% is along the bonds and the rest across them.", "The remaining notes are on the crystal's structure and ground state.", "DFT often gives a metal weak moments that the real one lacks, so this one's may not be real."]}, "run_times": {"this_property": ["r²SCAN single point (7 atoms, 32 k-points): 5 s on 4 vCPUs (Intel Xeon).", "r²SCAN relaxation, 2 runs (7 atoms): 8 s (196 k-points, 5 steps) and 9 s (338 k-points, 3 steps) on 16 vCPUs (Intel Xeon).", "r²SCAN DFPT electron–phonon coupling with its ground state, Boltzmann resistivity and Eliashberg equations, stopped early after an imaginary phonon (7 atoms, 108 k-points, 4-point q-mesh): 2.6 min on 16 vCPUs (Intel Xeon).", "Together these used 47 vCPU-minutes."]}}